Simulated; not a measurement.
{"material": "Re on α-Ga₂O₃(0001)", "family": "contacts to zinc oxide and gallium oxide", "design": {"semiconductor": "alpha-Ga2O3", "face": "(0001)", "contact": "Re"}, "name": "Re on α-Ga₂O₃(0001)", "semiconductor": "alpha-Ga2O3", "semiconductor_face": "(0001)", "contact": "Re", "contact_structure": "hcp", "contact_space_group": "P6_3/mmc", "spin": "none, so any magnetic order is left out", "terminating_element": null, "segregated_element": null, "method": "Periodic cells of alternating semiconductor and contact, each with two interfaces and its own orientation of the contact, which takes the strain. The learned potential PET-MAD chose each cell's endings and arrangement. Our DFT code then relaxed all but the semiconductor's middle in r²SCAN (PAW, 480 eV). A barrier joins r²SCAN's Fermi level to the bulk's HSE06 band edges through the electrostatic potential in that middle, with spin–orbit coupling in the valence edge. It and the interface energy are means of the cell's two interfaces. The interface energy is against the bulk semiconductor and the strained contact, whose strain energy is the learned potential's, at the chemical potentials given, which are in the middle of any range that is left free, and against the pure element for any added atoms. That with no reservoir has each cell at the potentials that favour it least, of those that the two crystals allow. A relaxation has settled once its forces are under 0.12 eV/Å and the next step promises under 0.03 eV, or once they are under 0.35 eV/Å and two steps have gained under 0.03 eV.", "check_against_measurements": {"summary": "This method failed its comparison with measurements on such contacts. Against published electron barriers of 28 contacts on ZnO and β-Ga₂O₃, it was 0.57 eV off (root mean square), and 0.28 eV too low on average. The difference between two contacts was 0.75 eV off, which is worse than the 0.25 eV of predicting none, as it makes barriers vary with the metal far more than measured ones do. Compounds and interface energies are unchecked. That comparison came before the search was made to favour stoichiometric faces, and a rerun of most of its cases was still worse than predicting none. The calculated gaps of ZnO and β-Ga₂O₃ are only 2.50 and 4.19 eV, against a measured 3.35 (as quoted in Allen's thesis, University of Canterbury, 2008) and 4.88 (as quoted by Mock et al., Physical Review B 96, 245205, 2017), so hole barriers are probably too low. So these values are this method's, and aren't known to be a real contact's.", "properties": {}}, "notes": ["with one cell, the barrier is that of the arrangement found, and another search could give a different one", "every interface is clean and at 0 K; the search lets the outer 3 to 4 Å of each crystal mix, which for a reactive metal can take up most or all of the contact, as that may be only 11 Å thick", "the search is short and can miss the lowest arrangement, and the barriers have no image lowering or band bending", "the k-mesh is shifted to leave out the zone's centre, so states at a band's very edge aren't sampled; a negative barrier means that the Fermi level lies in the band, and its size is rough", "VASP supplied the band edges' small steps from the k-mesh to the true extrema, and the spin–orbit shift", "in choosing the cells, any more or less O than a stoichiometric face has was priced at whichever end of the semiconductor's range of chemical potentials favours it least"], "electron_barrier_eV": 0.72, "hole_barrier_eV": 3.9, "hse06_band_gap_eV": 4.62, "interface_energy_J_per_m2": 2.2, "interface_energy_with_no_reservoir_J_per_m2": 2.2, "values_are": "means over the cells", "cells_without_a_result": 0, "barrier_standard_error_eV": 0.27, "barrier_standard_error_is": "from the 0.27 eV by which such a contact's cells usually scatter", "chemical_potentials_against_the_elements_eV": {"Ga": -2.59, "O": -1.72, "Re": 0.0}, "cells": [{"contact_face": "(0001)", "contact_strains_percent": [4.3, 4.3], "area_angstrom2": 43.0, "formula": "Ga40O60Re48", "electron_barrier_eV": 0.72, "hole_barrier_eV": 3.9, "interface_energy_J_per_m2": 2.2, "k_mesh": [6, 4, 1], "largest_force_eV_per_angstrom": 0.042, "relaxation_settled": true, "thickest_mixed_layer_angstrom": 0.0, "contact_atoms": 48, "contact_atoms_over_3.6_angstrom_from_the_semiconductors": 36, "structure_from_the_learned_potential": {"lattice_angstrom": [[4.984, 0.0, 0.0], [0.0, 8.633, 0.0], [1.662, 0.004, 39.946]], "species": ["Re", "Re", "Re", "Re", "Re", "Re", "Re", "Re", "Re", "Re", "Re", "Re", "Ga", "Ga", "O", "O", "O", "O", "O", "O", "Ga", "Ga", "Ga", "Ga", "O", "O", "O", "O", "O", "O", "Ga", "Ga", "Ga", "Ga", "O", "O", "O", "O", "O", "O", "Ga", "Ga", "Ga", "Ga", "O", "O", "O", "O", "O", "O", "Ga", "Ga", "Ga", "Ga", "O", "O", "O", "O", "O", "O", "Ga", "Ga", "Ga", "Ga", "O", "O", "O", "O", "O", "O", "Ga", "Ga", "Ga", "Ga", "O", "O", "O", "O", "O", "O", "Ga", "Ga", "Ga", "Ga", "O", "O", "O", "O", "O", "O", "Ga", "Ga", "Ga", "Ga", "O", "O", "O", "O", "O", "O", "Ga", "Ga", "Ga", "Ga", "O", "O", "O", "O", "O", "O", "Ga", "Ga", "Re", "Re", "Re", "Re", "Re", "Re", "Re", "Re", "Re", "Re", "Re", "Re", "Re", "Re", "Re", "Re", "Re", "Re", "Re", "Re", "Re", "Re", "Re", "Re", "Re", "Re", "Re", "Re", "Re", "Re", "Re", "Re", "Re", "Re", "Re", "Re"], "cartesian_positions_angstrom": [[0.004, 2.871, -15.641], [2.496, 7.188, -15.641], [2.496, 1.433, -15.635], [0.004, 5.75, -15.635], [0.003, 8.627, -15.606], [2.496, 4.311, -15.606], [3.246, 8.619, -13.589], [0.867, 1.505, -13.591], [0.754, 4.303, -13.589], [3.359, 5.822, -13.591], [3.371, 2.808, -13.59], [0.879, 7.124, -13.59], [0.001, 8.63, -11.677], [2.494, 4.314, -11.677], [3.438, 2.779, -11.272], [0.946, 7.095, -11.272], [3.184, 8.58, -11.272], [0.859, 1.583, -11.273], [0.692, 4.263, -11.272], [3.351, 5.9, -11.273], [0.001, 5.753, -10.291], [2.493, 1.436, -10.291], [0.001, 2.875, -9.95], [2.493, 7.192, -9.95], [4.216, 4.414, -9.022], [1.548, 5.755, -9.025], [4.04, 1.439, -9.024], [1.718, 2.772, -9.021], [4.21, 7.089, -9.022], [1.724, 0.098, -9.022], [0.001, 8.631, -8.127], [2.493, 4.315, -8.127], [2.492, 1.437, -7.523], [4.985, 5.754, -7.523], [3.472, -0.004, -6.756], [3.251, 3.005, -6.756], [0.755, 1.311, -6.755], [0.759, 7.322, -6.756], [0.98, 4.312, -6.756], [3.248, 5.628, -6.755], [-0.0, 2.877, -5.898], [2.492, 7.193, -5.898], [4.984, -0.0, -5.287], [2.492, 4.316, -5.287], [1.741, 8.507, -4.508], [4.223, 1.57, -4.508], [1.514, 2.871, -4.509], [4.233, 4.191, -4.508], [1.73, 5.886, -4.508], [4.006, 7.188, -4.509], [2.492, 1.439, -3.657], [0.0, 5.755, -3.657], [0.0, 2.878, -3.064], [2.492, 7.194, -3.064], [0.757, 4.445, -2.24], [3.249, 2.75, -2.24], [0.979, 1.439, -2.24], [3.249, 0.128, -2.24], [0.757, 7.066, -2.24], [3.471, 5.755, -2.24], [2.492, 4.316, -1.417], [0.0, 0.0, -1.417], [2.492, 1.439, -0.823], [0.0, 5.755, -0.823], [4.228, 1.311, 0.0], [1.736, 3.006, 0.0], [4.005, 4.316, 0.0], [1.736, 5.627, 0.0], [4.228, 7.322, 0.0], [1.513, 8.633, 0.0], [0.0, 2.878, 0.823], [2.492, 7.194, 0.823], [2.492, 4.316, 1.417], [4.984, 8.633, 1.417], [3.249, 5.884, 2.24], [0.757, 4.188, 2.24], [3.471, 2.878, 2.24], [0.757, 1.567, 2.24], [3.249, 8.505, 2.24], [0.979, 7.194, 2.24], [0.0, 5.755, 3.064], [2.492, 1.439, 3.064], [0.0, 2.878, 3.657], [2.492, 7.194, 3.657], [1.734, 2.749, 4.51], [4.23, 4.444, 4.511], [1.515, 5.758, 4.51], [4.227, 7.065, 4.51], [1.737, 0.128, 4.511], [4.007, 1.441, 4.511], [2.492, 4.317, 5.286], [4.985, 8.633, 5.286], [0.0, 5.756, 5.891], [2.492, 1.44, 5.892], [0.768, 1.34, 6.777], [0.777, 7.3, 6.776], [3.27, 2.984, 6.776], [3.442, 8.629, 6.776], [0.95, 4.312, 6.776], [3.261, 5.656, 6.777], [2.493, 7.195, 7.711], [4.985, 2.878, 7.712], [0.001, 8.634, 8.053], [2.493, 4.317, 8.053], [4.041, 7.291, 9.026], [1.548, 2.975, 9.026], [1.802, 5.808, 9.025], [4.294, 1.492, 9.025], [1.637, 8.488, 9.027], [4.129, 4.172, 9.026], [2.494, 1.441, 9.439], [0.002, 5.758, 9.439], [4.233, 1.452, 11.352], [1.741, 5.768, 11.352], [1.627, 8.566, 11.352], [4.119, 4.25, 11.352], [1.615, 2.945, 11.354], [4.107, 7.262, 11.354], [2.493, 1.443, 13.373], [0.001, 5.759, 13.373], [0.002, 8.636, 13.399], [2.494, 4.32, 13.399], [4.983, 2.881, 13.405], [2.491, 7.197, 13.405], [1.664, 8.642, 15.629], [4.157, 7.193, 15.626], [1.665, 2.876, 15.626], [4.147, 1.441, 15.626], [1.654, 5.758, 15.626], [4.156, 4.326, 15.629], [4.985, 8.635, 17.762], [2.494, 7.196, 17.76], [4.986, 2.879, 17.76], [2.494, 1.442, 17.768], [4.986, 5.758, 17.768], [2.493, 4.318, 17.762], [1.663, 8.634, 19.943], [4.154, 7.196, 19.952], [1.662, 2.88, 19.952], [4.156, 1.44, 19.951], [1.664, 5.757, 19.951], [4.155, 4.317, 19.943], [4.993, 8.633, 22.085], [2.492, 7.199, 22.085], [4.984, 2.883, 22.085], [2.493, 1.432, 22.084], [4.985, 5.748, 22.084], [2.501, 4.316, 22.085]]}, "structure_relaxed_in_r2scan": {"lattice_angstrom": [[4.984, 0.0, 0.0], [0.0, 8.633, 0.0], [1.648, 0.003, 39.994]], "species": ["Re", "Re", "Re", "Re", "Re", "Re", "Re", "Re", "Re", "Re", "Re", "Re", "Ga", "Ga", "O", "O", "O", "O", "O", "O", "Ga", "Ga", "Ga", "Ga", "O", "O", "O", "O", "O", "O", "Ga", "Ga", "Ga", "Ga", "O", "O", "O", "O", "O", "O", "Ga", "Ga", "Ga", "Ga", "O", "O", "O", "O", "O", "O", "Ga", "Ga", "Ga", "Ga", "O", "O", "O", "O", "O", "O", "Ga", "Ga", "Ga", "Ga", "O", "O", "O", "O", "O", "O", "Ga", "Ga", "Ga", "Ga", "O", "O", "O", "O", "O", "O", "Ga", "Ga", "Ga", "Ga", "O", "O", "O", "O", "O", "O", "Ga", "Ga", "Ga", "Ga", "O", "O", "O", "O", "O", "O", "Ga", "Ga", "Ga", "Ga", "O", "O", "O", "O", "O", "O", "Ga", "Ga", "Re", "Re", "Re", "Re", "Re", "Re", "Re", "Re", "Re", "Re", "Re", "Re", "Re", "Re", "Re", "Re", "Re", "Re", "Re", "Re", "Re", "Re", "Re", "Re", "Re", "Re", "Re", "Re", "Re", "Re", "Re", "Re", "Re", "Re", "Re", "Re"], "cartesian_positions_angstrom": [[0.001, 2.873, -15.666], [2.494, 7.19, -15.666], [2.494, 1.442, -15.659], [0.002, 5.758, -15.659], [-0.002, 8.633, -15.597], [2.49, 4.316, -15.597], [3.233, 8.626, -13.608], [0.878, 1.511, -13.604], [0.74, 4.309, -13.608], [3.37, 5.827, -13.604], [3.381, 2.809, -13.605], [0.889, 7.126, -13.605], [-0.002, 8.632, -11.684], [2.49, 4.315, -11.684], [3.432, 2.796, -11.208], [0.94, 7.113, -11.208], [3.2, 8.578, -11.206], [0.847, 1.571, -11.208], [0.707, 4.261, -11.206], [3.34, 5.886, -11.208], [0.001, 5.754, -10.276], [2.492, 1.438, -10.276], [0.0, 2.877, -9.949], [2.493, 7.193, -9.95], [4.223, 4.416, -8.966], [1.541, 5.767, -8.965], [4.033, 1.449, -8.966], [1.713, 2.766, -8.966], [4.206, 7.082, -8.966], [1.732, 0.098, -8.965], [0.0, 8.632, -8.129], [2.492, 4.316, -8.128], [2.492, 1.438, -7.528], [4.984, 5.754, -7.528], [3.472, 0.005, -6.714], [3.244, 3.003, -6.713], [0.76, 1.308, -6.713], [0.752, 7.319, -6.714], [0.98, 4.321, -6.712], [3.252, 5.624, -6.713], [-0.0, 2.877, -5.902], [2.492, 7.194, -5.902], [4.984, -0.0, -5.296], [2.492, 4.316, -5.295], [1.735, 8.504, -4.478], [4.228, 1.567, -4.478], [1.513, 2.878, -4.478], [4.228, 4.188, -4.478], [1.736, 5.884, -4.478], [4.005, 7.194, -4.478], [2.492, 1.439, -3.657], [0.0, 5.755, -3.657], [0.0, 2.878, -3.064], [2.492, 7.194, -3.064], [0.757, 4.445, -2.24], [3.249, 2.75, -2.24], [0.979, 1.439, -2.24], [3.249, 0.128, -2.24], [0.757, 7.066, -2.24], [3.471, 5.755, -2.24], [2.492, 4.316, -1.417], [0.0, 0.0, -1.417], [2.492, 1.439, -0.823], [0.0, 5.755, -0.823], [4.228, 1.311, 0.0], [1.736, 3.006, 0.0], [4.005, 4.316, 0.0], [1.736, 5.627, 0.0], [4.228, 7.322, 0.0], [1.513, 8.633, 0.0], [0.0, 2.878, 0.823], [2.492, 7.194, 0.823], [2.492, 4.316, 1.417], [4.984, 8.633, 1.417], [3.249, 5.884, 2.24], [0.757, 4.188, 2.24], [3.471, 2.878, 2.24], [0.757, 1.567, 2.24], [3.249, 8.505, 2.24], [0.979, 7.194, 2.24], [0.0, 5.755, 3.064], [2.492, 1.439, 3.064], [0.0, 2.878, 3.657], [2.492, 7.194, 3.657], [1.74, 2.751, 4.477], [4.225, 4.448, 4.476], [1.513, 5.751, 4.476], [4.232, 7.067, 4.476], [1.732, 0.131, 4.476], [4.005, 1.435, 4.476], [2.493, 4.317, 5.29], [4.984, 8.633, 5.29], [0.001, 5.756, 5.893], [2.493, 1.439, 5.893], [0.761, 1.34, 6.728], [0.781, 7.306, 6.728], [3.272, 2.989, 6.728], [3.444, 8.621, 6.728], [0.952, 4.303, 6.727], [3.254, 5.656, 6.728], [2.493, 7.194, 7.712], [4.985, 2.878, 7.713], [0.001, 8.633, 8.039], [2.493, 4.317, 8.039], [4.047, 7.275, 8.971], [1.554, 2.958, 8.971], [1.787, 5.809, 8.97], [4.279, 1.492, 8.97], [1.646, 8.501, 8.972], [4.138, 4.184, 8.972], [2.495, 1.44, 9.447], [0.003, 5.756, 9.447], [4.246, 1.446, 11.37], [1.754, 5.762, 11.37], [1.617, 8.56, 11.366], [4.109, 4.244, 11.366], [1.606, 2.946, 11.367], [4.098, 7.262, 11.367], [2.497, 1.439, 13.359], [0.005, 5.755, 13.359], [0.001, 8.63, 13.421], [2.493, 4.313, 13.421], [4.986, 2.881, 13.428], [2.494, 7.198, 13.428], [1.655, 8.649, 15.669], [4.152, 7.182, 15.662], [1.66, 2.865, 15.662], [4.143, 1.442, 15.661], [1.651, 5.758, 15.661], [4.147, 4.332, 15.669], [4.979, 8.629, 17.748], [2.497, 7.197, 17.745], [4.99, 2.881, 17.745], [2.507, 1.439, 17.773], [4.999, 5.755, 17.773], [2.487, 4.312, 17.748], [1.638, 8.636, 19.982], [4.14, 7.194, 20.011], [1.648, 2.878, 20.011], [4.151, 1.446, 20.007], [1.658, 5.762, 20.007], [4.13, 4.32, 19.982], [4.985, 8.633, 22.094], [2.484, 7.21, 22.093], [4.976, 2.893, 22.093], [2.489, 1.426, 22.087], [4.981, 5.743, 22.087], [2.493, 4.316, 22.094]]}}], "run_times": ["structure search with the learned potential PET-MAD (148 atoms): 898 s on 16 vCPUs (AMD EPYC).", "r²SCAN relaxation in our DFT code (148 atoms): 287 s on 16 vCPUs (AMD EPYC).", "r²SCAN single point in our DFT code (148 atoms): 871 s on 16 vCPUs (AMD EPYC)."]}